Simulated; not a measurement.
{"formula": "Ca5In2", "space_group": "Ibam", "property": "orbital make-up of the electronic states", "method": {"name": "r²SCAN, with Löwdin's projections of the states", "program": "our DFT code", "known_error": "In our tests on 61 crystals, our DFT code and VASP agreed within 0.05 eV on a centre and 1 point on a share nine times in ten, but another choice of orbitals often changes a share by 10 to 60% of itself, and typically moves a centre by 0.1 eV, or by 0.3 for an early metal's d and 0.7 for a metal's p."}, "notes": ["Our DFT code projects the states on free atoms' orbitals, made orthogonal by Löwdin's method, and our own script averages over energy, so counts and shares are approximate.", "A shell's centre is the mean energy of the middle 80% of its filled states, over all its element's atoms, and its marks are the means around their 10% and 90% points. Its count includes its share of the bonds, so a formally empty shell has one too.", "Energies are from the Fermi level, and states are counted down to −17 eV. A shell may have gaps between its marks, so its centre is a mean and needn't be a level. Weight in a distant band can pull a mark far out, and the centre too.", "Densities of states are of both spins, and are converged to about 5%, except beside narrow peaks and in dips. Those at the Fermi level are averaged over about 0.1 eV, so beside a steep edge they take in its tail.", "The rest of the states lies in shells that aren't named, such as most elements' outer s, or in no orbital, as between the atoms. Most metals' empty p shells aren't projected on, so their neighbours' counts and shares take in part of that weight.", "The empty d shell of Ca is projected on for the shares, and not for the counts.", "The d shell of Ca is wide enough to take in part of the neighbours' states, so its weight at the Fermi level can be too high.", "These states are calculated without spin–orbit coupling, which would split In 5p."], "structure": {"cell": {"a": 7.971, "b": 16.1, "c": 7.245}, "sites": [["Ca", "4a", 0, 0, 0.25], ["Ca", "8g", 0, 0.2336, 0.25], ["Ca", "8j", 0.1504, 0.4172, 0], ["In", "8j", 0.2461, 0.6232, 0]], "relaxed_in": "r²SCAN", "starting_structure": "a calculated one from the Alexandria database"}, "values": {"filled_shells": {"In 5s": {"electrons_per_atom": 1.6, "centre_eV": -5.13, "lower_mark_eV": -5.7, "upper_mark_eV": -3.1}, "In 5p": {"electrons_per_atom": 4.0, "centre_eV": -0.98, "lower_mark_eV": -2.2, "upper_mark_eV": -0.2}}, "states_at_the_fermi_level_per_eV_per_atom": 0.28, "mean_states_per_eV_per_atom_in_ranges_from_the_fermi_level": {"−1.5 to 0 eV": 0.75, "−0.3 to 0 eV": 0.83, "0 to 0.3 eV": 0.17, "0 to 1.5 eV": 0.72}, "shares_at_the_fermi_level_percent": {"In 5p": 48, "Ca 3d": 41, "the rest": 10}, "states_at_the_fermi_level_per_eV_per_atom_of_its_element": {"Ca 3d": 0.16, "In 5s": 0.002, "In 5p": 0.47}}, "ground_state": {"method": "r²SCAN", "program": "our DFT code", "energy_above_hull_meV_per_atom": 12, "magnetic_order": "none"}, "notes_on_the_results": {"notes": ["Within 1.5 eV of the Fermi level the density of states, per eV and atom and averaged over about 0.1 eV, is highest (1.37) at −0.35 eV. It stays above half of that from −0.97 to −0.12 eV. Within 1.5 eV of the Fermi level it is lowest (0.16) at +0.15 eV."]}, "run_times": {"this_property": ["Our DFT code, r²SCAN single point with density of states, 2 runs (14 atoms, 6×6×6 k-mesh, 10×10×10 k-mesh for the density of states): 54 to 69 s each on 16 vCPUs (AMD EPYC).", "Of these, the runs added for the analysis of the shells (methods run: r²SCAN) used 18 vCPU-minutes.", "Of these, the runs added for the analysis of the Fermi level (methods run: r²SCAN) used 14 vCPU-minutes.", "A calculation may also rest on runs that weren't added for it."]}}